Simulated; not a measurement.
{"formula": "LiCdBO3", "space_group": "P-1", "property": "relaxed structure and formation energy", "method": {"name": "r²SCAN", "program": "dft", "known_error": "On oxides and halides in our tests, it missed measured formation enthalpies by 0.07 eV per atom and volumes by 1% on average. Its competing phases and elements may have used any of our builds. Put on one zero, their energies agreed within 0.13 meV per atom in nine of ten, but about one magnetic run in fifty ended in another state."}, "notes": ["A learned potential took the relaxation's first steps, and DFT finished it. No distortion of lower symmetry was looked for, except any that an order of spins or orbitals brings, so the crystal may be unstable against one.", "The hull is built from a list of measured and predicted phases of these elements, in the same method. Most of those were relaxed by a learned potential and then loosely by DFT, which in a few left the potential's cell as it was.", "A label such as O1 counts that element's sites, in the structure's order.", "The formation energy is relative to bcc Li, hcp Cd, α-rhombohedral B and O₂ molecules.", "The gap in r²SCAN is typically 20 to 30% too narrow, by our tests."], "structure": {"cell": {"a": 5.2, "b": 5.248, "c": 6.106, "alpha": 89.5, "beta": 67.56, "gamma": 60.96}, "sites": [["Li", "2i", 0.0657, 0.3651, 0.1654], ["Cd", "2i", 0.3437, 0.7411, 0.2656], ["B", "2i", 0.3016, 0.933, 0.7675], ["O", "2i", 0.1303, 0.8558, 0.6821], ["O", "2i", 0.2234, 0.224, 0.8038], ["O", "2i", 0.4589, 0.2839, 0.1762]], "relaxed_in": "r²SCAN", "before_relaxation": {"source": "a measured one from the Crystallography Open Database", "space_group": "P-1", "cell": {"a": 5.211, "b": 5.257, "c": 6.118, "alpha": 89.64, "beta": 67.57, "gamma": 60.83}, "sites": [["Li", "2i", 0.066, 0.367, 0.166], ["Cd", "2i", 0.3436, 0.7422, 0.266], ["B", "2i", 0.3042, 0.9317, 0.766], ["O", "2i", 0.1284, 0.8583, 0.6817], ["O", "2i", 0.2298, 0.2222, 0.8007], ["O", "2i", 0.4574, 0.287, 0.178]]}}, "values": {"formation_energy_eV_per_atom": -2.145, "energy_above_hull_meV_per_atom": 0, "cohesive_energy_eV_per_atom": 5.04, "band_gap_eV": 3.1, "gap_is_direct": false, "least_direct_gap_eV": 3.14, "density_g_per_cm3": 4.5, "volume_Å3_per_atom": 10.95, "magnetic_order": "none", "dimensions_of_bonding": 3, "is_polar": false, "nearest_neighbours_Å": {"B–O": 1.37, "Li–O": 1.89, "Cd–O": 2.19}, "neighbours": {"Li": "4 O at 1.89 to 2.04 Å [LiO₄ tetrahedron, angles 98 to 119°]", "Cd": "5 O at 2.19 to 2.47 Å [CdO₅ trigonal bipyramid]", "B": "3 O (1 at 1.37, 1 at 1.38 and 1 at 1.39 Å)", "O1": "1 B at 1.39 Å, 1 Li at 1.91 Å and 2 Cd at 2.24 and 2.30 Å", "O2": "1 B at 1.37 Å, 2 Li at 1.89 and 2.04 Å and 1 Cd at 2.22 Å", "O3": "1 B at 1.38 Å, 1 Li at 1.90 Å and 2 Cd at 2.19 and 2.47 Å"}, "shortest_distances_of_other_pairs_Å": {"Li–Li": 2.57, "Li–Cd": 2.98, "Cd–Cd": 3.35}, "lowest_mixture_of_other_formulas": [{"formula": "LiBO2", "space_group": "I-42d", "share_of_atoms": 0.667, "formation_energy_eV_per_atom": -2.562, "structure_is_from": "the Materials Project"}, {"formula": "CdO", "space_group": "Fm-3m", "share_of_atoms": 0.333, "formation_energy_eV_per_atom": -1.257, "structure_is_from": "the Materials Project"}], "energy_above_that_mixture_meV_per_atom": -18}, "measured": ["Measured at an unlisted temperature: a = 5.211 Å, b = 5.257 Å, c = 6.118 Å, α = 89.64°, β = 67.57° and γ = 60.83° (Doklady Akademii Nauk SSSR 246, 1126, 1979; COD 1511020). The relaxed volume is 0.4% smaller. In the measured cell, the relaxed fractional coordinates put every atom within 0.03 Å of its measured place.", "Measured: density 4.5 g/cm³ (α, triclinic).", "Measured: volume 10.99 Å³/atom (diffraction)."], "notes_on_the_results": {"notes": ["Through its 4 O, Li shares edges with 1 Li and 1 Cd, and corners with 4 Cd and 4 B. Through its 5 O, Cd shares edges with 1 Li and 2 Cd, and corners with 4 Li and 5 B. Through its 3 O, B shares corners with 4 Li and 5 Cd.", "Another structure of this formula, a measured one (COD 1530140) in space group P-6, lies 1 meV per atom below the crystal, which counts as a tie, and has nearly the same volume.", "The relaxed crystal is itself among the listed phases, one from the Materials Project, and the Materials Project or the COD lists a sample in its space group.", "No moments survive from a start with parallel spins.", "The band gap is indirect, from the zone-boundary point k = (0, 0.5, −0.5) to Γ. The least direct gap lies at Γ. Here k is in the reciprocal axes of the conventional cell."]}, "run_times": {"relaxation_and_ground_state": ["r²SCAN single point (12 atoms, 80 k-points, spin-polarised): 15 s on 4 vCPUs (AMD EPYC).", "r²SCAN single point (12 atoms, 294 k-points): 8 s on 16 vCPUs (AMD EPYC).", "r²SCAN relaxation (12 atoms, 80 k-points, 7 steps): 10 s on 16 vCPUs (AMD EPYC).", "r²SCAN single point with band energies (12 atoms, 80 k-points, bands at 251 k-points): 12 s on 16 vCPUs (AMD EPYC).", "r²SCAN single point with band energies (12 atoms, 80 k-points, bands at 14 k-points): 8 s on 4 vCPUs (AMD EPYC).", "Together these used 9.5 vCPU-minutes."]}}